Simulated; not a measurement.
{"formula": "SiC", "space_group": "P6_3mc", "property": "point defect", "of": {"defect": "P on Si's site", "site": ["Si", "2b", "1/3", "2/3", 0.3751]}, "method": {"name": "r²SCAN supercell at one k-point, searched from several starting structures in PBEsol, corrected for its size, and set against HSE06's band edges, with the energies of the states that are stable or nearly so from a larger supercell of 304 atoms", "program": "VASP 6.6.1, with our DFT code for the band edges and the permittivity, and pydefect 0.10.1 for the correction", "known_error": "Twenty donors' levels were 0.15 eV from measured ones on average, but the seven deeper than 0.1 eV were 0.4 off and the worst 1.4; formation energies were 0.5 eV off for Schottky and Frenkel pairs, nearly all in halides, and a like calculation of neutral oxygen vacancies was 0.8 eV off; those tests had no larger supercell."}, "notes": ["Only the nearest neighbours are listed, so longer bonds may be left out. An element's sites are numbered in the order in which the structure lists them. HSE06 often makes so wide a gap too narrow, by a few tenths of an eV or, in the widest, by over 2 eV, so levels may lie further from one edge or both than is given, and one just inside the true gap may be missed. The edges' error also passes into the formation energies of charged states, and of those with a shallow or localised carrier.", "The remaining notes are on the crystal's structure and ground state.", "The gap in r²SCAN is typically 20 to 30% too narrow, by our tests."], "caution": "Some of these results are doubtful; see the notes after them.", "values": {"host_band_gap_eV": 2.66, "stable_charges": [1, 0], "further_charges_may_be_stable": true, "transition_levels": [{"charges": "+1/0", "above_valence_band_eV": 2.6, "below_conduction_band_eV": 0.05, "kind": "shallow donor"}], "formation_energy_with_fermi_level_at_valence_band_top_eV": {"+1": -1.42, "0": 1.18}, "formation_energy_with_fermi_level_in_mid_gap_eV": -0.09, "growth_for_these_energies": {"favours_the_defect": "most", "chemical_potentials_from_elements_at_0_K_eV": {"P": 0.0, "Si": -0.6}, "in_equilibrium_with": ["elemental C", "elemental P"]}}, "measured": ["Measured on SiC (6H, P63mc): defect level below the conduction band 80 meV, or 0.08 eV (for P, donor, shallowest level).", "Measured on SiC (4H, P63mc): defect level below the conduction band 53 meV (for P, donor, hexagonal site, electrical measurements).", "Measured on SiC (6H, P63mc): defect level below the conduction band 81.8 meV, or 0.0818 eV (for P, donor, one of three levels).", "Measured on SiC (4H, P63mc): defect level below the conduction band 93 meV (for P, donor, deeper of two levels).", "Measured on SiC (4H, P63mc): defect level below the conduction band 53 meV (for P, 300 K, donor, hexagonal site).", "Measured on SiC (6H, P63mc): defect level below the conduction band 110 meV (for P, donor, cubic sites, electrical measurements)."], "structure": {"cell": {"a": 3.079, "c": 20.137}, "sites": [["Si", "2a", 0, 0, 0], ["Si", "2b", "1/3", "2/3", 0.1249], ["Si", "2b", "1/3", "2/3", 0.3751], ["Si", "2b", "1/3", "2/3", 0.75], ["C", "2a", 0, 0, 0.0938], ["C", "2b", "1/3", "2/3", 0.2186], ["C", "2b", "1/3", "2/3", 0.4688], ["C", "2b", "1/3", "2/3", 0.844]], "relaxed_in": "r²SCAN", "starting_structure": "a measured one from the Crystallography Open Database"}, "ground_state": {"method": "r²SCAN", "program": "our DFT code", "energy_above_hull_meV_per_atom": 0, "magnetic_order": "none"}, "notes_on_the_results": {"notes": ["Charges from +1 to −1 were calculated, in a supercell of 144 atoms whose images lie 9.2 Å apart. There, at one mean-value k-point, away from Γ, VASP relaxed 27 defect structures with PBEsol, and then, with r²SCAN, the best at each charge that the defect held. A relaxation stops, often at its first step in the second functional, once it is predicted to gain under 4 meV more in the first or 8 meV in the second, and that gain is counted. One that runs out of steps may have up to 50 meV left. The size correction (after Kumagai and Oba) uses a static permittivity of 9.8 to 10.1 by axis. Each of three sites of Si had its own search through the charges. The numbers here are for the site Si3, on which the defect costs least in r²SCAN, to within 0.05 eV, at a charge of +1. Of the four sites that Si has, only three were calculated.", "Aligned by the mean electrostatic potential, HSE06's valence-band top lies 0.49 eV below r²SCAN's, and its conduction-band bottom 0.02 eV above r²SCAN's, whose gap is 2.14 eV with the supercell's settings. Unless it is said below, a deep level stays put while those edges move, so its depth changes by that edge's shift.", "With r²SCAN, VASP also relaxed the states that are stable or nearly so in a larger supercell, of 304 atoms whose images lie 13.4 Å apart, and corrected them likewise. That changed their energies by −0.03 eV at +1. The results include those changes, while the structures and any other state's energy are the first cell's. Counting from the valence-band top, the first cell alone gave (+1/0) shallow, about 0.053 eV from the conduction-band bottom by a hydrogen-like model.", "The level (+1/0) is shallow: no deeper state of its electron was found by a search that began in PBEsol, and a hydrogen-like model with a calculated band mass of 0.38 free-electron masses binds it by roughly 0.053 eV.", "At a charge of +1, it has 4 C at 1.82 Å, where Si had 4 C at 1.89 Å.", "At a charge of −1 the extra electrons spread widely from each of the search's usual starting structures that settled in PBEsol, whose conduction band lies too low. So four distorted starting structures were relaxed again at a k-point where that band lies 0.39 eV higher. None gave a settled structure with those electrons localised in the gap. A DX centre isn't ruled out.", "The levels on the other sites are only for information, and are from r²SCAN's energies in the first supercell, counted from HSE06's valence-band top. On Si2 it costs 0.03 eV more in mid-gap, and has (+1/0) shallow, about 0.053 eV from the conduction-band bottom by a hydrogen-like model. On Si4 it costs 0.07 eV more in mid-gap, and has (+1/0) shallow, about 0.053 eV from the conduction-band bottom by a hydrogen-like model.", "With the Fermi level less than 1.42 eV above the valence-band top its energy is below zero, so it would form until it had pushed the Fermi level back.", "The remaining notes are on the crystal's structure and ground state.", "One structure of this formula that might lie lower, SiC (a second form in space group R3m, with 98 atoms in its primitive cell), went uncalculated, so the energy above the hull may be too low."]}, "run_times": {"this_property": ["Our DFT code, r²SCAN single point (16 atoms, 128 k-points): 8 s on 4 vCPUs (AMD EPYC).", "Our DFT code, HSE06 single point (16 atoms, 128 k-points): 29 s on 16 vCPUs (AMD EPYC).", "Our DFT code, r²SCAN single point with band energies (16 atoms, 200 k-points, bands at 4 k-points): 8 s on 4 vCPUs (AMD EPYC).", "Our DFT code, r²SCAN DFPT Γ-point phonons, permittivity and Born charges with their ground state (16 atoms, 128 k-points, further k-points of its own for the field's response): 30 s on 16 vCPUs (AMD EPYC).", "pydefect, finite-size charge corrections, 26 runs: 3 to 4 s each on 4 vCPUs (AMD EPYC), summing to 87 s.", "Its runs, timed or not, include those on the perfect crystal, and any on an element, but not those behind its hull of competing phases."]}}